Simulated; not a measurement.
{"formula": "Rb3CoO3", "space_group": "P6_3/m", "property": "Bader charges", "method": {"name": "r²SCAN+U (U = 2.3 eV on Co), with Bader's analysis of the density", "program": "our DFT code", "known_error": "In our tests on over 100 crystals, our DFT code's and VASP's mean charges of an element differed by 0.01 e in the median, and by about 0.3 e at most, in perchlorates, where our DFT code's match a calculation with all the electrons."}, "notes": ["A Bader charge is not an oxidation state: in a salt it's usually smaller, and in an alloy it also counts how the atoms share the space.", "Our own script averages the atoms' charges, and gives any maximum of the density on a bond between two like atoms of a non-metal or metalloid to those atoms.", "The remaining notes are on the crystal's structure and ground state.", "In our tests on oxides, the gap in r²SCAN with a U missed measured ones by 0.5 eV on average, and was about as often too wide as too narrow.", "r²SCAN+U can choose the wrong magnetic order, or give one to a crystal that really has none."], "structure": {"cell": {"a": 8.023, "c": 5.77}, "sites": [["Rb", "6h", 0.3675, 0.0973, 0.25], ["Co", "2c", "1/3", "2/3", 0.25], ["O", "6h", 0.1277, 0.6944, 0.25]], "relaxed_in": "r²SCAN+U (U = 2.3 eV on Co)", "starting_structure": "a calculated one, made by putting other elements into a structure from the Materials Project or the Crystallography Open Database and relaxing it with the learned potential PET-OMat"}, "values": {"mean_charges_e": {"Rb": 0.83, "Co": 1.28, "O": -1.25}, "mean_basin_volumes_Å3": {"Rb": 26.9, "Co": 14.6, "O": 19.1}}, "ground_state": {"method": "r²SCAN+U", "program": "our DFT code", "energy_above_hull_meV_per_atom": 0, "magnetic_order": "ferromagnetic"}, "notes_on_the_results": {"notes": ["The basins leave out 5% of the cell, where the density is under 0.001 electrons per bohr³."]}, "run_times": {"this_property": ["Our DFT code, r²SCAN+U single point with Bader charges (14 atoms, 200 k-points, spin-polarised): 21 s on 16 vCPUs (Intel Xeon)."]}}